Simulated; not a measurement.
{"formula": "ScTiAl6", "space_group": "P4/mmm", "property": "orbital make-up of the electronic states", "method": {"name": "r²SCAN, with Löwdin's projections of the states", "program": "our DFT code", "known_error": "In our tests on 61 crystals, our DFT code and VASP agreed within 0.05 eV on a centre and 1 point on a share nine times in ten, but another choice of orbitals often changes a share by 10 to 60% of itself, and typically moves a centre by 0.1 eV, or by 0.3 for an early metal's d and 0.7 for a metal's p."}, "notes": ["Our DFT code projects the states on free atoms' orbitals, made orthogonal by Löwdin's method, and our own script averages over energy, so counts and shares are approximate.", "A shell's centre is the mean energy of the middle 80% of its filled states, over all its element's atoms, and its marks are the means around their 10% and 90% points. Its count includes its share of the bonds, so a formally empty shell has one too.", "Energies are from the Fermi level, and states are counted down to −17 eV. A shell may have gaps between its marks, so its centre is a mean and needn't be a level. Weight in a distant band can pull a mark far out, and the centre too.", "Densities of states are of both spins, and are converged to about 5%, except beside narrow peaks and in dips. Those at the Fermi level are averaged over about 0.1 eV, so beside a steep edge they take in its tail.", "The rest of the states lies in shells that aren't named, such as most elements' outer s, or in no orbital, as between the atoms. Most metals' empty p shells aren't projected on, so their neighbours' counts and shares take in part of that weight.", "The d shell of Sc is wide enough to take in part of the neighbours' states, so its weight in the filled states and at the Fermi level can be too high."], "values": {"filled_shells": {"Sc 3d": {"electrons_per_atom": 2.3, "centre_eV": -2.29, "lower_mark_eV": -5.4, "upper_mark_eV": -0.5}, "Ti 3d": {"electrons_per_atom": 3.2, "centre_eV": -2.11, "lower_mark_eV": -4.9, "upper_mark_eV": -0.4}, "Al 3p": {"electrons_per_atom": 2.2, "centre_eV": -4.02, "lower_mark_eV": -8.1, "upper_mark_eV": -1.3}}, "states_at_the_fermi_level_per_eV_per_atom": 0.35, "mean_states_per_eV_per_atom_in_ranges_from_the_fermi_level": {"−1.5 to 0 eV": 0.31, "−0.3 to 0 eV": 0.28, "0 to 0.3 eV": 0.45, "0 to 1.5 eV": 0.63}, "shares_at_the_fermi_level_percent": {"Ti 3d": 35, "Al 3p": 30, "Sc 3d": 16, "the rest": 19}, "states_at_the_fermi_level_per_eV_per_atom_of_its_element": {"Sc 3d": 0.43, "Ti 3d": 0.98, "Al 3p": 0.14}}, "structure": {"cell": {"a": 4.022, "c": 8.037}, "sites": [["Sc", "1a", 0, 0, 0], ["Ti", "1b", 0, 0, 0.5], ["Al", "1c", 0.5, 0.5, 0], ["Al", "1d", 0.5, 0.5, 0.5], ["Al", "4i", 0, 0.5, 0.2565]], "relaxed_in": "r²SCAN", "starting_structure": "a calculated one from the Alexandria database"}, "ground_state": {"method": "r²SCAN", "program": "our DFT code", "energy_above_hull_meV_per_atom": 16, "magnetic_order": "none"}, "notes_on_the_results": {"notes": ["Within 1.5 eV of the Fermi level the density of states, per eV and atom and averaged over about 0.1 eV, is highest (0.82) at +1.30 eV. Within 1.5 eV of the Fermi level it is lowest (0.27) at −0.10 eV."]}, "run_times": {"this_property": ["Our DFT code, r²SCAN single point with density of states (8 atoms, 405 k-points, 2,048-point k-mesh for the density of states): 22 s on 4 vCPUs (AMD EPYC)."]}}